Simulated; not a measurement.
{"formula": "La2IrGa3", "space_group": "Fmmm", "property": "Mössbauer parameters", "of": {"nucleus": "193Ir"}, "method": {"name": "r²SCAN", "program": "dft", "known_error": "These runs use's own PAW data, which differ from the ground state's."}, "notes": ["Spin–orbit coupling is left out, which can move the gradients at and beside Ir. In our tests it moved some heavy elements' by next to nothing, and Bi's in Bi₂Se₃ by over half."], "values": {"sites": {"Ir": {"isomer_shift_mm_per_s": 1.03, "quadrupole_splitting_mm_per_s": 6.96, "Vzz_1e21_V_per_m2": 45.1, "asymmetry": 0.02, "Vzz_axis": "along a"}}}, "structure": {"cell": {"a": 8.469, "b": 8.778, "c": 15.019}, "sites": [["La", "8f", 0.25, 0.25, 0.25], ["La", "8g", 0.2298, 0, 0], ["Ir", "8i", 0, 0, 0.1632], ["Ga", "8i", 0, 0, 0.3303], ["Ga", "16m", 0, 0.2471, 0.4153]], "relaxed_in": "r²SCAN", "starting_structure": "a calculated one from the Alexandria database"}, "ground_state": {"method": "r²SCAN", "program": "dft", "energy_above_hull_meV_per_atom": 62, "magnetic_order": "none"}, "notes_on_the_results": {"notes": ["The parameters are for atoms at rest. Velocities are for the γ ray of 73 keV. The splitting has the sign of eQVzz, for the ground level's tabulated quadrupole moment Q of +751 mb (Stone, IAEA, INDC(NDS)-0833, 2021).", "By Löwdin's projections in the DFT code, Ir's d orbitals hold 8.09 electrons, and dxy + dx²−y² − (dxz + dyz)/2 − dz² is −0.16, with z along the axis of Vzz. These counts move charge from anions to cations, so they compare only between sites with like neighbours, and to about 0.03 electron. A positive imbalance makes Vzz more positive, but uneven p orbitals, which aren't counted, often outweigh it.", "The isomer shift is against Ir metal, from the density at the nucleus by a straight line that is fitted to the measured shifts of 7 sites. So few sites make the known error itself unsure, and five of them are complex ions, which we calculated in salts of our own choice."]}, "run_times": {"this_property": ["r²SCAN single point with electric field gradients (12 atoms, 720 k-points): 1.8 min on 4 vCPUs (Intel Xeon).", "r²SCAN single point with electric field gradients on a coarser k-mesh as a check (12 atoms, 360 k-points): 1.9 min on 4 vCPUs (Intel Xeon).", "r²SCAN single point (12 atoms, 360 k-points): 11 s on 16 vCPUs (AMD EPYC).", "Together these used 18 vCPU-minutes."]}}